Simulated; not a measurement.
{"formula": "La2RuPd", "space_group": "Amm2", "property": "electric field gradients and quadrupole couplings", "method": {"name": "r²SCAN", "program": "our DFT code", "known_error": "In our tests on 74 crystals, 83 quadrupole couplings of various elements lay typically 10% from the measured ones, and within 25% four times in five, though small ones can be far off."}, "notes": ["The gradients are for atoms at rest. Vzz is the tensor's principal value of largest size. A coupling is the size of eQVzz/h, for the isotope's tabulated quadrupole moment Q (Stone, IAEA, INDC(NDS)-0833, 2021). A site's number counts its element's sites in the structure's order.", "The gradient at Pd is what is left of large parts that cancel. In our repeats of gradients over 0.3 × 10²¹ V/m² that passed our other checks, our DFT code's and VASP's sizes differed by over a quarter at 3 of 36 sites of Pd and 12 of 55 of Pt."], "caution": "Some of these results are doubtful; see the notes after them.", "structure": {"cell": {"a": 4.566, "b": 4.149, "c": 10.312}, "sites": [["La", "2a", 0, 0, 0], ["La", "2b", 0.5, 0, 0.2947], ["Ru", "2a", 0, 0, 0.7718], ["Pd", "2b", 0.5, 0, 0.586]], "relaxed_in": "r²SCAN", "starting_structure": "a calculated one from the Open Quantum Materials Database"}, "values": {"sites": {"La1": {"Vzz_1e21_V_per_m2": 26.0, "asymmetry": 0.32, "Vzz_axis": "along c (towards a neighbouring Ru)", "isotope": "139La", "quadrupole_coupling_size_MHz": 130, "highest_NQR_line_MHz": 27.5}, "La2": {"Vzz_1e21_V_per_m2": 5.81, "asymmetry": 0.36, "Vzz_axis": "along c (towards a neighbouring Pd)", "isotope": "139La", "quadrupole_coupling_size_MHz": 28.9, "highest_NQR_line_MHz": 6.12}, "Ru": {"Vzz_1e21_V_per_m2": 6.33, "asymmetry": 0.87, "isotope": "101Ru", "quadrupole_coupling_size_MHz": 70.4, "highest_NQR_line_MHz": 19.0}, "Pd": {"Vzz_1e21_V_per_m2": -11.7, "asymmetry": 0.38, "isotope": "105Pd", "quadrupole_coupling_size_MHz": 186, "highest_NQR_line_MHz": 54.3}}}, "ground_state": {"method": "r²SCAN", "program": "our DFT code", "energy_above_hull_meV_per_atom": 28, "magnetic_order": "none"}, "notes_on_the_results": {"notes": ["At Ru and Pd, a coarser mesh of k-points may change the gradient by up to a quarter, or by 0.04 × 10²¹ V/m² where it is small.", "Where the asymmetry is near 1, Vzz's sign and axis say little."]}, "run_times": {"this_property": ["Our DFT code, r²SCAN single point with electric field gradients, 2 runs (4 atoms): 24 s (3,840 k-points) and 46 s (10,240 k-points) on 16 vCPUs (AMD EPYC)."]}}